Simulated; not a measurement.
{"material": "amorphous Ti₀.₆Hf₀.₄O₂ on GaSb", "family": "amorphous insulators on silicon, germanium and other cubic channels", "design": {"channel": "GaSb", "host": "Ti", "guest": "Hf", "share": 0.4, "nitrogen": 0}, "what": "one periodic stack of amorphous Ti₀.₆Hf₀.₄O₂ and GaSb(001), with two interfaces", "formula": "Ga48Hf20Ti30O112Sb40", "method": "A stack is periodic, with two abrupt interfaces on GaSb(001), and has no native oxide, interlayer, hydrogen or fixed charge. Both of the channel's faces end in Ga. The insulator has just enough extra anions to take the electrons of the faces' cut bonds. The insulator was melted and quenched between the faces by the learned potential PET-MAD, with every mass set to 25 u, under restraints that keep the channel whole, its back bonds free of anions, the anions apart and the film unpolarised. Then r²SCAN relaxed it for up to about eight steps at one k-point, with the channel's inner planes held, and lined up the two sides by the potentials at their atoms. The insulator's edges are medians over 6 cells of the glass alone, which PET-MAD quenched and r²SCAN relaxed. They are from PBE0 with 1/ε∞ of exact exchange, in one snapshot of PET-MAD's zero-point and 300 K vibrations. The channel's edges are HSE06's at r²SCAN's lattice, with the valence edge raised as spin–orbit coupling raises r²SCAN's. The code is our DFT code, but for the channel's lattice and spin–orbit shift and the glass's ε∞, which are VASP's.", "check_against_measurements": {"summary": "This method failed its check, against internal photoemission from one group on 12 channels and photoemission from seven groups on silicon. Between channels, a change in the insulator's conduction edge over the channel's valence edge was 0.68 eV off (root mean square), where 0.5 was allowed and predicting no change gives 0.70. A change of insulator was 0.69 eV off for electrons, against 0.64, and 0.87 for holes, against 0.92. Without silica, both were about twice as far off as predicting no change. Against internal photoemission, the conduction edges of insulators other than silica lay 0.5 eV too low on silicon, on average, and 0.5 eV too high on germanium. Barriers for holes were 0.7 eV too high on average, and Al₂O₃'s and HfO₂'s on silicon 0.9 to 2.3 eV too high. Nine of the alloy channels weren't compared, SiGe among them. The channel's gap, which the barrier for electrons subtracts, is unchecked, as are the density, the permittivity and the bonds.", "properties": {}}, "caveats": ["The potential feels no long-range field, and it sets where the ions near the interface end up, and so the interface's dipole. Melting eight pairs again in r²SCAN moved their mean barriers by up to 0.7 eV, and the standard errors leave that out.", "A stack has a gap if r²SCAN gives it over 0.3 eV at its one k-point. The others are averaged in, and the mean is unsound if they are the majority.", "By our own rule, a cell is partly crystallised if its cations' strongest Bragg peak is over half a perfect crystal's. Glassy ones have 0.15 to 0.4 of it, and some lie between.", "The hybrid's gaps of these glasses can miss those of real films by about 2 eV either way. Silica's is 9.9 eV against a measured 8.9 (Afanas'ev and Stesmans, 2000)."], "this_stack": {"electron_barrier_ev": 1.237, "hole_barrier_ev": 3.161, "r2scan_gap_at_one_k_point_ev": 1.153}, "mean_of_all_stacks": {"electron_barrier_ev": 0.994, "hole_barrier_ev": 3.404, "percent_with_a_gap": 100.0}, "partly_crystallised": false, "strongest_bragg_peak_of_the_cations": 0.177, "mean_atom_of_the_channel_faces": {"bonds_to_insulator_anions": 2.125, "bonds_to_insulator_cations": 0.188, "bonds_along_the_face": 0.0, "share_with_under_four_bonds": 0.0}, "largest_force_left_ev_angstrom": 0.087, "quench_ps": 14.4, "structure_from_learned_potential": {"lattice_angstrom": [[12.272, 0.0, 0.0], [0.0, 12.272, 0.0], [0.0, 0.0, 32.016]], "sites_fractional": [["Ga", 0.0184, 0.0333, 0.4727], ["Ga", 0.2178, 0.2441, 0.4862], ["Ga", 0.9411, 0.4787, 0.4912], ["Ga", 0.2564, 0.7812, 0.4753], ["Ga", 0.4594, 0.9716, 0.4782], ["Ga", 0.7519, 0.2888, 0.4703], ["Ga", 0.5065, 0.5565, 0.4877], ["Ga", 0.7181, 0.729, 0.4755], ["Sb", 0.1047, 0.3822, 0.4388], ["Sb", 0.3629, 0.1315, 0.4365], ["Sb", 0.1173, 0.8831, 0.4281], ["Sb", 0.368, 0.6352, 0.4317], ["Sb", 0.6047, 0.4003, 0.4324], ["Sb", 0.8685, 0.1371, 0.4289], ["Sb", 0.6114, 0.8743, 0.4303], ["Sb", 0.8624, 0.6151, 0.4324], ["Ga", 0.0034, 0.2549, 0.3836], ["Ga", 0.2523, 0.0051, 0.3833], ["Ga", 0.9925, 0.7441, 0.3846], ["Ga", 0.2427, 0.4954, 0.387], ["Ga", 0.4962, 0.2509, 0.3865], ["Ga", 0.747, 0.998, 0.3844], ["Ga", 0.4967, 0.7482, 0.3819], ["Ga", 0.7445, 0.4964, 0.3822], ["Sb", 0.125, 0.125, 0.3354], ["Sb", 0.375, 0.375, 0.3354], ["Sb", 0.125, 0.625, 0.3354], ["Sb", 0.375, 0.875, 0.3354], ["Sb", 0.625, 0.125, 0.3354], ["Sb", 0.875, 0.375, 0.3354], ["Sb", 0.625, 0.625, 0.3354], ["Sb", 0.875, 0.875, 0.3354], ["Ga", 0.0, 0.0, 0.2875], ["Ga", 0.25, 0.25, 0.2875], ["Ga", 0.0, 0.5, 0.2875], ["Ga", 0.25, 0.75, 0.2875], ["Ga", 0.5, 0.0, 0.2875], ["Ga", 0.75, 0.25, 0.2875], ["Ga", 0.5, 0.5, 0.2875], ["Ga", 0.75, 0.75, 0.2875], ["Sb", 0.125, 0.375, 0.2396], ["Sb", 0.375, 0.125, 0.2396], ["Sb", 0.125, 0.875, 0.2396], ["Sb", 0.375, 0.625, 0.2396], ["Sb", 0.625, 0.375, 0.2396], ["Sb", 0.875, 0.125, 0.2396], ["Sb", 0.625, 0.875, 0.2396], ["Sb", 0.875, 0.625, 0.2396], ["Ga", 0.0, 0.25, 0.1917], ["Ga", 0.25, 0.0, 0.1917], ["Ga", 0.0, 0.75, 0.1917], ["Ga", 0.25, 0.5, 0.1917], ["Ga", 0.5, 0.25, 0.1917], ["Ga", 0.75, 0.0, 0.1917], ["Ga", 0.5, 0.75, 0.1917], ["Ga", 0.75, 0.5, 0.1917], ["Sb", 0.125, 0.125, 0.1437], ["Sb", 0.375, 0.375, 0.1437], ["Sb", 0.125, 0.625, 0.1437], ["Sb", 0.375, 0.875, 0.1437], ["Sb", 0.625, 0.125, 0.1437], ["Sb", 0.875, 0.375, 0.1437], ["Sb", 0.625, 0.625, 0.1437], ["Sb", 0.875, 0.875, 0.1437], ["Ga", 0.0006, 0.0006, 0.0954], ["Ga", 0.2579, 0.243, 0.096], ["Ga", 0.0022, 0.4953, 0.0947], ["Ga", 0.262, 0.7379, 0.098], ["Ga", 0.5087, 0.9911, 0.0962], ["Ga", 0.7544, 0.2474, 0.0967], ["Ga", 0.5061, 0.496, 0.0935], ["Ga", 0.7502, 0.7481, 0.094], ["Sb", 0.1358, 0.3677, 0.0492], ["Sb", 0.3916, 0.1192, 0.0491], ["Sb", 0.1331, 0.8656, 0.0531], ["Sb", 0.397, 0.6393, 0.0466], ["Sb", 0.6221, 0.3498, 0.0479], ["Sb", 0.8839, 0.1319, 0.0466], ["Sb", 0.6215, 0.8648, 0.0441], ["Sb", 0.8678, 0.6132, 0.0465], ["Ga", 0.9982, 0.2713, 0.9967], ["Ga", 0.2888, 0.9585, 0.0115], ["Ga", 0.0359, 0.7141, 0.011], ["Ga", 0.2454, 0.5242, 0.0106], ["Ga", 0.5205, 0.1885, 0.986], ["Ga", 0.7327, 0.0207, 0.0063], ["Ga", 0.5099, 0.7796, 0.9754], ["Ga", 0.7646, 0.4475, 0.9991], ["O", 0.631, 0.0982, 0.8057], ["O", 0.024, 0.2627, 0.8313], ["O", 0.6722, 0.8456, 0.5685], ["Ti", 0.285, 0.4608, 0.5468], ["O", 0.8486, 0.3658, 0.5066], ["Ti", 0.6241, 0.9941, 0.5663], ["O", 0.1433, 0.5101, 0.6895], ["O", 0.709, 0.2282, 0.6089], ["O", 0.2542, 0.0245, 0.9616], ["Hf", 0.9221, 0.8192, 0.8273], ["Ti", 0.6014, 0.7097, 0.5712], ["O", 0.5074, 0.0726, 0.6879], ["O", 0.1775, 0.7535, 0.6069], ["Hf", 0.757, 0.5442, 0.8092], ["O", 0.1256, 0.1232, 0.5046], ["Hf", 0.3802, 0.3657, 0.7623], ["O", 0.7658, 0.8727, 0.8057], ["O", 0.1081, 0.4569, 0.9206], ["O", 0.1327, 0.2047, 0.679], ["O", 0.9137, 0.8422, 0.6728], ["O", 0.5091, 0.2667, 0.6481], ["O", 0.4491, 0.1284, 0.9374], ["O", 0.4567, 0.4432, 0.7142], ["O", 0.4449, 0.1973, 0.8546], ["O", 0.88, 0.0178, 0.7338], ["O", 0.4872, 0.3217, 0.961], ["O", 0.9501, 0.822, 0.5901], ["O", 0.9735, 0.9856, 0.526], ["O", 0.698, 0.4369, 0.6666], ["Hf", 0.6346, 0.1583, 0.6561], ["Ti", 0.2307, 0.8134, 0.855], ["O", 0.6673, 0.2293, 0.7114], ["O", 0.5195, 0.8319, 0.8099], ["Ti", 0.4567, 0.3939, 0.6572], ["O", 0.5213, 0.4916, 0.6227], ["Ti", 0.1172, 0.7378, 0.7456], ["Hf", 0.7553, 0.3706, 0.7193], ["O", 0.9605, 0.566, 0.5399], ["O", 0.4114, 0.5265, 0.7867], ["O", 0.0316, 0.8117, 0.7813], ["O", 0.9195, 0.996, 0.8265], ["O", 0.4213, 0.0027, 0.7701], ["Ti", 0.1911, 0.6344, 0.6488], ["O", 0.8339, 0.4069, 0.7875], ["O", 0.6134, 0.6536, 0.509], ["Ti", 0.7762, 0.9361, 0.7013], ["O", 0.7287, 0.7507, 0.9527], ["O", 0.8719, 0.8418, 0.8907], ["O", 0.8823, 0.3816, 0.5933], ["O", 0.6392, 0.6555, 0.79], ["O", 0.6639, 0.4739, 0.7558], ["O", 0.1267, 0.1877, 0.5963], ["O", 0.6895, 0.221, 0.5148], ["Ti", 0.6461, 0.5588, 0.6417], ["O", 0.4425, 0.4282, 0.8956], ["Ti", 0.2708, 0.5639, 0.8103], ["Hf", 0.49, 0.4852, 0.9491], ["O", 0.3086, 0.7208, 0.8191], ["Ti", 0.9938, 0.2792, 0.6135], ["Hf", 0.376, 0.8452, 0.7766], ["O", 0.7356, 0.0147, 0.6586], ["O", 0.7751, 0.976, 0.9525], ["O", 0.9651, 0.6481, 0.7295], ["O", 0.3083, 0.3745, 0.6467], ["Hf", 0.9834, 0.1334, 0.7068], ["O", 0.6762, 0.9929, 0.74], ["O", 0.9292, 0.2005, 0.6519], ["O", 0.0493, 0.9528, 0.9436], ["O", 0.0748, 0.8044, 0.8675], ["Hf", 0.7117, 0.6139, 0.9154], ["O", 0.8204, 0.8008, 0.5064], ["Ti", 0.8616, 0.7128, 0.6926], ["Hf", 0.1547, 0.2782, 0.7905], ["O", 0.238, 0.8171, 0.7442], ["O", 0.3872, 0.873, 0.9806], ["O", 0.5645, 0.7081, 0.6256], ["O", 0.0741, 0.0839, 0.8777], ["O", 0.814, 0.6216, 0.6514], ["O", 0.3178, 0.4972, 0.9583], ["Ti", 0.7346, 0.1107, 0.9203], ["O", 0.3333, 0.6545, 0.6622], ["O", 0.8747, 0.2503, 0.7311], ["Ti", 0.019, 0.5041, 0.7262], ["O", 0.0436, 0.3963, 0.7654], ["O", 0.5488, 0.0485, 0.6112], ["O", 0.7105, 0.5928, 0.5852], ["Hf", 0.5349, 0.5786, 0.7492], ["O", 0.8655, 0.5711, 0.9177], ["Ti", 0.132, 0.0764, 0.9308], ["Ti", 0.4235, 0.2684, 0.9059], ["O", 0.6334, 0.2007, 0.895], ["O", 0.2635, 0.1693, 0.8063], ["O", 0.4477, 0.8648, 0.6708], ["Ti", 0.6475, 0.7835, 0.8207], ["Ti", 0.1639, 0.092, 0.6422], ["O", 0.855, 0.6697, 0.8192], ["Hf", 0.8804, 0.5456, 0.5979], ["Hf", 0.0549, 0.8551, 0.6362], ["Hf", 0.5369, 0.099, 0.7492], ["O", 0.0537, 0.1768, 0.759], ["O", 0.0666, 0.0027, 0.6728], ["O", 0.5215, 0.6479, 0.9464], ["O", 0.417, 0.4999, 0.5277], ["Hf", 0.993, 0.5316, 0.9507], ["O", 0.8645, 0.1543, 0.9002], ["O", 0.6902, 0.5263, 0.8625], ["O", 0.2724, 0.9275, 0.8219], ["O", 0.2269, 0.5488, 0.5945], ["O", 0.581, 0.6191, 0.6912], ["O", 0.1812, 0.5298, 0.5176], ["O", 0.7644, 0.0402, 0.5591], ["Hf", 0.3912, 0.9706, 0.925], ["O", 0.1099, 0.5843, 0.9955], ["O", 0.0838, 0.3773, 0.6342], ["O", 0.4497, 0.7241, 0.7359], ["O", 0.3525, 0.8812, 0.5034], ["O", 0.3025, 0.0636, 0.6518], ["O", 0.6668, 0.4905, 0.9554], ["O", 0.2744, 0.0664, 0.8887], ["O", 0.2583, 0.4047, 0.8064], ["Ti", 0.3335, 0.8177, 0.5596], ["O", 0.1122, 0.9847, 0.5963], ["Hf", 0.7854, 0.035, 0.7888], ["O", 0.5544, 0.8884, 0.9351], ["Ti", 0.0646, 0.0909, 0.5573], ["O", 0.4513, 0.7333, 0.5581], ["Ti", 0.9227, 0.2896, 0.7842], ["O", 0.1167, 0.7405, 0.6815], ["O", 0.2457, 0.3222, 0.7317], ["Ti", 0.7014, 0.8652, 0.9204], ["O", 0.9031, 0.4496, 0.7025], ["O", 0.4734, 0.2411, 0.7643], ["O", 0.4627, 0.9959, 0.8651], ["O", 0.2801, 0.3, 0.9051], ["O", 0.7476, 0.7848, 0.7129], ["O", 0.3021, 0.8394, 0.9003], ["O", 0.2629, 0.3195, 0.5323], ["O", 0.0231, 0.6058, 0.6154], ["O", 0.2033, 0.7511, 0.5286], ["O", 0.9117, 0.3994, 0.9779], ["Ti", 0.9526, 0.1315, 0.8546], ["Ti", 0.333, 0.0708, 0.8382], ["O", 0.5432, 0.0106, 0.5225], ["O", 0.3683, 0.922, 0.5941], ["O", 0.946, 0.1846, 0.5632], ["Hf", 0.1148, 0.6333, 0.5606], ["Hf", 0.7922, 0.2451, 0.5593], ["Ti", 0.4312, 0.9938, 0.6444], ["Ti", 0.5718, 0.1007, 0.8585], ["Ti", 0.9998, 0.8336, 0.9179], ["Hf", 0.8507, 0.8958, 0.5517], ["O", 0.8404, 0.1808, 0.8104], ["O", 0.6633, 0.1386, 0.977], ["O", 0.6673, 0.7539, 0.8764], ["O", 0.1625, 0.6078, 0.7725], ["Ti", 0.2529, 0.4491, 0.9078], ["O", 0.6848, 0.006, 0.8817], ["O", 0.2472, 0.5528, 0.8663], ["O", 0.0036, 0.7154, 0.953], ["Ti", 0.1882, 0.3572, 0.6758], ["Ti", 0.4629, 0.7207, 0.6757], ["O", 0.0725, 0.1883, 0.9584]]}, "structure_after_r2scan": {"lattice_angstrom": [[12.272, 0.0, 0.0], [0.0, 12.272, 0.0], [0.0, 0.0, 32.016]], "sites_fractional": [["Ga", 0.0195, 0.0362, 0.4721], ["Ga", 0.2199, 0.2465, 0.4854], ["Ga", 0.9425, 0.4792, 0.4895], ["Ga", 0.2561, 0.7827, 0.473], ["Ga", 0.4668, 0.9781, 0.4733], ["Ga", 0.7512, 0.2897, 0.4696], ["Ga", 0.5099, 0.5568, 0.4865], ["Ga", 0.7226, 0.7302, 0.4732], ["Sb", 0.1047, 0.3829, 0.4389], ["Sb", 0.3637, 0.1364, 0.4353], ["Sb", 0.1158, 0.8851, 0.4275], ["Sb", 0.3692, 0.6359, 0.4317], ["Sb", 0.6054, 0.4019, 0.4321], ["Sb", 0.8683, 0.1389, 0.4292], ["Sb", 0.6143, 0.8739, 0.4284], ["Sb", 0.8633, 0.6146, 0.4312], ["Ga", 0.0036, 0.2553, 0.3833], ["Ga", 0.2532, 0.0064, 0.3829], ["Ga", 0.9925, 0.7438, 0.3839], ["Ga", 0.2435, 0.4962, 0.3869], ["Ga", 0.4981, 0.253, 0.3854], ["Ga", 0.7489, 0.9995, 0.3836], ["Ga", 0.4965, 0.7475, 0.381], ["Ga", 0.7443, 0.4961, 0.3812], ["Sb", 0.125, 0.125, 0.3354], ["Sb", 0.375, 0.375, 0.3354], ["Sb", 0.125, 0.625, 0.3354], ["Sb", 0.375, 0.875, 0.3354], ["Sb", 0.625, 0.125, 0.3354], ["Sb", 0.875, 0.375, 0.3354], ["Sb", 0.625, 0.625, 0.3354], ["Sb", 0.875, 0.875, 0.3354], ["Ga", 0.0, 0.0, 0.2875], ["Ga", 0.25, 0.25, 0.2875], ["Ga", 0.0, 0.5, 0.2875], ["Ga", 0.25, 0.75, 0.2875], ["Ga", 0.5, 0.0, 0.2875], ["Ga", 0.75, 0.25, 0.2875], ["Ga", 0.5, 0.5, 0.2875], ["Ga", 0.75, 0.75, 0.2875], ["Sb", 0.125, 0.375, 0.2396], ["Sb", 0.375, 0.125, 0.2396], ["Sb", 0.125, 0.875, 0.2396], ["Sb", 0.375, 0.625, 0.2396], ["Sb", 0.625, 0.375, 0.2396], ["Sb", 0.875, 0.125, 0.2396], ["Sb", 0.625, 0.875, 0.2396], ["Sb", 0.875, 0.625, 0.2396], ["Ga", 0.0, 0.25, 0.1917], ["Ga", 0.25, 0.0, 0.1917], ["Ga", 0.0, 0.75, 0.1917], ["Ga", 0.25, 0.5, 0.1917], ["Ga", 0.5, 0.25, 0.1917], ["Ga", 0.75, 0.0, 0.1917], ["Ga", 0.5, 0.75, 0.1917], ["Ga", 0.75, 0.5, 0.1917], ["Sb", 0.125, 0.125, 0.1437], ["Sb", 0.375, 0.375, 0.1437], ["Sb", 0.125, 0.625, 0.1437], ["Sb", 0.375, 0.875, 0.1437], ["Sb", 0.625, 0.125, 0.1437], ["Sb", 0.875, 0.375, 0.1437], ["Sb", 0.625, 0.625, 0.1437], ["Sb", 0.875, 0.875, 0.1437], ["Ga", 0.0007, 0.0006, 0.0953], ["Ga", 0.2588, 0.242, 0.096], ["Ga", 0.0026, 0.4954, 0.0948], ["Ga", 0.2603, 0.7402, 0.0975], ["Ga", 0.5094, 0.9909, 0.0959], ["Ga", 0.7556, 0.2461, 0.0969], ["Ga", 0.5063, 0.4953, 0.0936], ["Ga", 0.7502, 0.7487, 0.0939], ["Sb", 0.1364, 0.3678, 0.0491], ["Sb", 0.3913, 0.1185, 0.0487], ["Sb", 0.1318, 0.8665, 0.0517], ["Sb", 0.3975, 0.6387, 0.0462], ["Sb", 0.6231, 0.3502, 0.0478], ["Sb", 0.8845, 0.1323, 0.046], ["Sb", 0.6243, 0.8669, 0.0429], ["Sb", 0.8675, 0.6127, 0.0461], ["Ga", 0.9984, 0.2716, 0.9972], ["Ga", 0.2883, 0.9593, 0.011], ["Ga", 0.0341, 0.7147, 0.0104], ["Ga", 0.2448, 0.5237, 0.0103], ["Ga", 0.52, 0.1944, 0.9868], ["Ga", 0.7335, 0.0248, 0.005], ["Ga", 0.5115, 0.7819, 0.9756], ["Ga", 0.7656, 0.4504, 0.9989], ["O", 0.6302, 0.1021, 0.8031], ["O", 0.0226, 0.2656, 0.8302], ["O", 0.677, 0.8463, 0.5667], ["Ti", 0.2887, 0.4638, 0.5455], ["O", 0.8496, 0.3669, 0.5057], ["Ti", 0.6277, 0.9947, 0.5633], ["O", 0.1427, 0.5104, 0.6886], ["O", 0.7148, 0.233, 0.6077], ["O", 0.2537, 0.0235, 0.9605], ["Hf", 0.9221, 0.8231, 0.8264], ["Ti", 0.6083, 0.7096, 0.5675], ["O", 0.5105, 0.0729, 0.6844], ["O", 0.1685, 0.7518, 0.6073], ["Hf", 0.7568, 0.5473, 0.8079], ["O", 0.1287, 0.1248, 0.5039], ["Hf", 0.3807, 0.3684, 0.7612], ["O", 0.7661, 0.8763, 0.8044], ["O", 0.1054, 0.4599, 0.9196], ["O", 0.1361, 0.2042, 0.6788], ["O", 0.9136, 0.8438, 0.673], ["O", 0.5116, 0.2678, 0.6456], ["O", 0.4479, 0.1335, 0.9377], ["O", 0.4584, 0.4438, 0.713], ["O", 0.4415, 0.2016, 0.8535], ["O", 0.8816, 0.0188, 0.7329], ["O", 0.4834, 0.3272, 0.9619], ["O", 0.9467, 0.8231, 0.5904], ["O", 0.9783, 0.9854, 0.5255], ["O", 0.6944, 0.4394, 0.6657], ["Hf", 0.6378, 0.1594, 0.6529], ["Ti", 0.2341, 0.8192, 0.8527], ["O", 0.6667, 0.2293, 0.7092], ["O", 0.5204, 0.8357, 0.809], ["Ti", 0.4589, 0.3942, 0.6559], ["O", 0.5198, 0.4922, 0.6209], ["Ti", 0.1171, 0.7394, 0.7448], ["Hf", 0.7532, 0.3717, 0.7175], ["O", 0.964, 0.5675, 0.5384], ["O", 0.412, 0.53, 0.7847], ["O", 0.0298, 0.8139, 0.7798], ["O", 0.9183, 0.9996, 0.8257], ["O", 0.4262, 0.0003, 0.7637], ["Ti", 0.1874, 0.6344, 0.6475], ["O", 0.8335, 0.4094, 0.7861], ["O", 0.621, 0.6514, 0.5073], ["Ti", 0.7782, 0.9375, 0.6998], ["O", 0.7308, 0.7562, 0.9515], ["O", 0.874, 0.8442, 0.8897], ["O", 0.8858, 0.3831, 0.5923], ["O", 0.6365, 0.6564, 0.7892], ["O", 0.6648, 0.4771, 0.754], ["O", 0.1284, 0.1876, 0.5961], ["O", 0.6884, 0.2236, 0.5146], ["Ti", 0.6453, 0.5601, 0.6387], ["O", 0.4538, 0.4293, 0.8944], ["Ti", 0.2738, 0.5677, 0.8095], ["Hf", 0.4909, 0.4886, 0.9481], ["O", 0.3121, 0.7241, 0.8183], ["Ti", 0.9951, 0.279, 0.6125], ["Hf", 0.3792, 0.8475, 0.7739], ["O", 0.7396, 0.0167, 0.657], ["O", 0.7733, 0.9817, 0.9506], ["O", 0.9619, 0.6466, 0.7288], ["O", 0.3102, 0.3736, 0.6461], ["Hf", 0.9854, 0.1338, 0.7061], ["O", 0.6778, 0.9954, 0.7381], ["O", 0.9317, 0.1993, 0.651], ["O", 0.0478, 0.9539, 0.9438], ["O", 0.0771, 0.8097, 0.8658], ["Hf", 0.7094, 0.6174, 0.9152], ["O", 0.8256, 0.7999, 0.5049], ["Ti", 0.8602, 0.7135, 0.6913], ["Hf", 0.1538, 0.2824, 0.7898], ["O", 0.2378, 0.8183, 0.7438], ["O", 0.3892, 0.8766, 0.9799], ["O", 0.5636, 0.7062, 0.6217], ["O", 0.0703, 0.086, 0.8777], ["O", 0.8146, 0.6241, 0.6493], ["O", 0.3169, 0.5015, 0.9569], ["Ti", 0.7311, 0.1162, 0.919], ["O", 0.3316, 0.6558, 0.661], ["O", 0.8735, 0.2505, 0.7297], ["Ti", 0.0152, 0.5039, 0.7236], ["O", 0.0418, 0.3996, 0.7637], ["O", 0.5539, 0.052, 0.6082], ["O", 0.7126, 0.5918, 0.5831], ["Hf", 0.5355, 0.582, 0.7467], ["O", 0.8626, 0.574, 0.92], ["Ti", 0.1309, 0.0777, 0.9306], ["Ti", 0.4275, 0.2735, 0.9052], ["O", 0.6279, 0.2066, 0.8939], ["O", 0.262, 0.1726, 0.805], ["O", 0.4492, 0.8657, 0.6669], ["Ti", 0.6485, 0.7854, 0.8192], ["Ti", 0.165, 0.091, 0.6414], ["O", 0.8519, 0.6753, 0.8181], ["Hf", 0.8842, 0.5464, 0.5959], ["Hf", 0.0535, 0.8562, 0.6357], ["Hf", 0.5387, 0.1021, 0.7456], ["O", 0.053, 0.1816, 0.758], ["O", 0.0686, 0.0028, 0.6732], ["O", 0.5268, 0.6515, 0.9451], ["O", 0.4219, 0.5006, 0.5272], ["Hf", 0.9914, 0.5328, 0.9513], ["O", 0.861, 0.1612, 0.8989], ["O", 0.6933, 0.5313, 0.8617], ["O", 0.2792, 0.9326, 0.8201], ["O", 0.2291, 0.5503, 0.593], ["O", 0.5806, 0.6218, 0.6885], ["O", 0.1876, 0.5351, 0.5156], ["O", 0.7677, 0.0414, 0.5566], ["Hf", 0.3928, 0.9742, 0.9248], ["O", 0.1097, 0.5849, 0.9954], ["O", 0.0859, 0.3757, 0.6338], ["O", 0.4514, 0.7272, 0.7333], ["O", 0.3588, 0.8856, 0.4974], ["O", 0.3046, 0.0619, 0.649], ["O", 0.6657, 0.4919, 0.9555], ["O", 0.2707, 0.0711, 0.8885], ["O", 0.2586, 0.4082, 0.8057], ["Ti", 0.3482, 0.8249, 0.5521], ["O", 0.1118, 0.985, 0.5964], ["Hf", 0.7847, 0.0375, 0.7871], ["O", 0.5549, 0.8908, 0.9345], ["Ti", 0.0683, 0.092, 0.5563], ["O", 0.461, 0.7351, 0.552], ["Ti", 0.921, 0.2913, 0.7826], ["O", 0.1133, 0.7395, 0.6814], ["O", 0.2453, 0.3259, 0.7313], ["Ti", 0.7018, 0.869, 0.919], ["O", 0.9009, 0.4478, 0.6994], ["O", 0.4717, 0.242, 0.7627], ["O", 0.462, 0.0027, 0.8643], ["O", 0.2838, 0.3066, 0.9053], ["O", 0.7471, 0.786, 0.712], ["O", 0.3047, 0.8448, 0.8982], ["O", 0.2634, 0.3227, 0.5316], ["O", 0.0268, 0.601, 0.6145], ["O", 0.214, 0.7554, 0.5288], ["O", 0.9124, 0.4002, 0.9787], ["Ti", 0.9508, 0.135, 0.8537], ["Ti", 0.3313, 0.0779, 0.8391], ["O", 0.5473, 0.0088, 0.5195], ["O", 0.3788, 0.9246, 0.5894], ["O", 0.9494, 0.1853, 0.5617], ["Hf", 0.119, 0.6355, 0.5589], ["Hf", 0.7956, 0.2474, 0.5571], ["Ti", 0.4351, 0.9952, 0.6408], ["Ti", 0.5712, 0.1066, 0.8562], ["Ti", 0.0028, 0.8352, 0.9166], ["Hf", 0.8535, 0.8964, 0.5497], ["O", 0.8392, 0.1834, 0.8093], ["O", 0.6616, 0.1418, 0.9757], ["O", 0.6676, 0.7585, 0.875], ["O", 0.1641, 0.612, 0.7728], ["Ti", 0.2493, 0.4531, 0.9074], ["O", 0.6831, 0.0126, 0.88], ["O", 0.2517, 0.5559, 0.8657], ["O", 0.0059, 0.7173, 0.9519], ["Ti", 0.1902, 0.357, 0.6753], ["Ti", 0.4625, 0.7213, 0.6722], ["O", 0.0738, 0.1893, 0.9586]]}, "definitions": "The barrier for holes is the channel's valence edge less the insulator's, and that for electrons is the insulator's conduction edge less the channel's. By our own rule, the glass's valence edge passes over one filled level for every 20 anions, which in oxides usually puts it 0.2 to 0.7 eV under the highest, and with nitrogen can put it further. Its conduction edge passes over up to as many empty levels that are spread over fewer than ten atoms.", "run_times": ["r²SCAN and HSE06 on the channel's crystal in our DFT code (8 atoms): 64 s on 16 vCPUs (AMD EPYC).", "melt, quench and vibrations of the glass with PET-MAD, 6 runs (105 atoms): 894 to 1,101 s each on 4 vCPUs (Intel Xeon).", "r²SCAN relaxation of the glass in our DFT code, 6 runs (105 atoms): 194 to 494 s each on 16 vCPUs (AMD EPYC).", "levels of the glass in our DFT code, once with HSE06 and twice with dielectric-dependent PBE0, 6 runs (105 atoms): 345 to 821 s each on 16 vCPUs (AMD EPYC, Intel Xeon).", "melt and quench of the insulator on the channel with PET-MAD, 10 runs (250 atoms): 486 to 1,178 s each on 16 vCPUs (AMD EPYC, Intel Xeon).", "r²SCAN relaxation of the stack in our DFT code, 10 runs (250 atoms): 453 to 1,025 s each on 16 vCPUs (AMD EPYC, Intel Xeon)."]}